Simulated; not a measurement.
{"formula": "MgSn(AsO4)2", "space_group": "C2/m", "property": "phonon spectrum", "method": {"name": "harmonic phonons by finite displacements in r²SCAN", "program": "The DFT code for the forces and phonopy 4.13 for the interpolation, with our own scripts for the force constants and sums", "known_error": "In our tests of r²SCAN on insulators without moments, the highest optical frequency at Γ, without any longitudinal shift, was typically 1.3% from the measured one (91 crystals) and the entropy at 298 K 1.2% (62), with nine in ten within about 6 and 4%, but one soft polar mode was 30% too low."}, "notes": ["The force constants are from frozen waves at 6 distinct wavevectors, on a superlattice that is at least 9 Å across.", "The LO–TO splitting is from Born charges and ε∞ found by perturbation theory with r²SCAN.", "The optical frequencies at Γ are without the shift of the longitudinal modes.", "On a superlattice under 10 Å across the displacements may be off by 5% or more, since it has few of the long waves on which they rest.", "The sums over the modes are given whether or not the crystal survives to each temperature, and leave out anharmonicity and thermal expansion.", "An instability between the calculated wavevectors could be missed, as could a weak one to a uniform strain.", "The Debye temperature is that of a Debye spectrum with the same mean frequency, and can lie far from the usual one, which rests on the sound waves.", "The dispersion's lines are in the reciprocal axes of the conventional cell, and run from Γ up to the wave that doubles the primitive cell. A point with * is interpolated, which is least sure for the lowest branches, and can make a real mode imaginary. At ζ = 0 the longitudinal modes have their shift for that direction. On a superlattice under 10 Å across, a low mode with * can be off by half or more, as one was in our test of HfVGe.", "Wavevectors q are in the reciprocal axes of the conventional cell.", "The values leave out spin–orbit coupling.", "The remaining notes are on the crystal's structure and ground state.", "The gap in r²SCAN is typically 20 to 30% too narrow, by our tests."], "structure": {"cell": {"a": 8.145, "b": 5.498, "c": 6.575, "beta": 91.11}, "sites": [["Mg", "2a", 0, 0, 0], ["Sn", "2c", 0, 0, 0.5], ["As", "4i", 0.35, 0, 0.2505], ["O", "4i", 0.2416, 0, 0.0391], ["O", "4i", 0.246, 0, 0.4702], ["O", "8j", 0.0246, 0.2474, 0.7403]], "relaxed_in": "r²SCAN", "starting_structure": "a calculated one, made by putting other elements into a structure from the Materials Project or the Crystallography Open Database and relaxing it with the learned potential PET-OMat"}, "values": {"has_imaginary_modes": false, "highest_frequency_cm-1": 1004, "optical_frequencies_at_gamma_cm-1": [137, 154, 168, 174, 188, 188, 192, 207, 213, 261, 291, 325, 338, 344, 356, 365, 365, 395, 422, 426, 436, 458, 464, 524, 550, 709, 720, 766, 792, 861, 868, 956, 965], "highest_longitudinal_frequency_at_gamma_cm-1": 1004, "frequencies_at_zone_boundary_cm-1": {"q = (0, 0, 1/2)": [69, 71, 96, 117, 122, 132, 163, 165, 208, 230, 231, 253, 262, 284, 289, 313, 363, 365, 373, 381, 388, 424, 435, 444, 454, 468, 560, 576, 709, 720, 766, 791, 869, 884, 969, 989], "q = (1, 0, 0)": [77, 89, 141, 148, 157, 158, 164, 165, 191, 196, 222, 236, 247, 263, 306, 314, 317, 320, 360, 366, 414, 415, 457, 474, 479, 498, 531, 551, 710, 725, 819, 826, 856, 891, 963, 969], "q = (1, 0, 1/2)": [78, 117, 117, 144, 146, 177, 179, 182, 188, 213, 230, 237, 240, 263, 267, 293, 327, 342, 351, 374, 392, 445, 453, 453, 478, 480, 544, 559, 711, 724, 814, 834, 852, 894, 964, 965], "q = (1/2, 1/2, 0)": [80, 97, 114, 132, 161, 182, 188, 195, 216, 221, 245, 251, 270, 278, 285, 319, 320, 352, 360, 379, 382, 425, 444, 450, 464, 489, 504, 561, 745, 769, 783, 817, 866, 891, 958, 961], "q = (1/2, 1/2, 1/2)": [98, 116, 125, 132, 137, 191, 192, 210, 216, 228, 242, 249, 251, 279, 283, 302, 338, 344, 360, 370, 379, 427, 445, 446, 461, 474, 543, 550, 748, 762, 790, 811, 859, 891, 958, 967]}, "dispersion_cm-1": {"(ζ, 0, 0)": {"ζ = 0": [0, 0, 0, 137, 154, 168, 175, 188, 191, 192, 207, 213, 261, 300, 325, 344, 346, 356, 365, 373, 395, 422, 426, 447, 458, 521, 528, 550, 709, 720, 766, 829, 868, 894, 965, 984], "ζ = 1/2*": [54, 75, 82, 148, 155, 162, 170, 173, 177, 204, 213, 224, 257, 278, 319, 321, 334, 339, 369, 381, 403, 419, 444, 449, 468, 507, 518, 567, 708, 724, 787, 830, 865, 893, 964, 976], "ζ = 1": [77, 89, 141, 148, 157, 158, 164, 165, 191, 196, 222, 236, 247, 263, 306, 314, 317, 320, 360, 366, 414, 415, 457, 474, 479, 498, 531, 551, 710, 725, 819, 826, 856, 891, 963, 969]}, "(0, ζ, 0)": {"ζ = 0": [0, 0, 0, 137, 159, 174, 181, 188, 188, 202, 207, 213, 291, 325, 326, 338, 356, 365, 365, 376, 395, 422, 426, 436, 461, 464, 524, 550, 709, 766, 792, 857, 861, 868, 956, 965], "ζ = 1/2*": [95, 108, 110, 140, 168, 170, 182, 190, 212, 230, 243, 254, 271, 283, 289, 320, 326, 332, 359, 374, 381, 425, 445, 462, 466, 476, 533, 539, 752, 765, 783, 834, 855, 887, 956, 961], "ζ = 1": [77, 89, 141, 148, 157, 158, 164, 165, 191, 196, 222, 236, 247, 263, 306, 314, 317, 320, 360, 366, 414, 415, 457, 474, 479, 498, 531, 551, 710, 725, 819, 826, 856, 891, 963, 969]}, "(0, 0, ζ)": {"ζ = 0": [0, 0, 0, 137, 154, 168, 178, 188, 192, 202, 207, 213, 261, 298, 325, 338, 344, 356, 365, 387, 395, 422, 426, 452, 458, 469, 550, 580, 709, 720, 766, 793, 868, 884, 965, 991], "ζ = 1/4*": [42, 45, 61, 134, 141, 153, 166, 167, 204, 211, 229, 236, 255, 294, 306, 325, 360, 361, 365, 384, 393, 425, 426, 452, 453, 468, 555, 578, 709, 720, 766, 792, 868, 884, 967, 990], "ζ = 1/2": [69, 71, 96, 117, 122, 132, 163, 165, 208, 230, 231, 253, 262, 284, 289, 313, 363, 365, 373, 381, 388, 424, 435, 444, 454, 468, 560, 576, 709, 720, 766, 791, 869, 884, 969, 989]}}, "density_of_states": {"bin_width_cm-1": 100, "percent_of_modes": [5, 18, 19, 17, 14, 6, 0, 8, 8, 6, 0]}, "mean_frequency_cm-1": 419, "mean_frequency_by_element_cm-1": {"Mg": 291, "Sn": 204, "As": 334, "O": 483}, "debye_temperature_of_the_mean_frequency_K": 803, "widest_gap_cm-1": 127, "branch_groups": [{"branches": 28, "range_cm-1": [0, 580], "kinetic_energy_percent": {"O": 61, "As": 18, "Sn": 11, "Mg": 11}}, {"branches": 6, "range_cm-1": [707, 926], "kinetic_energy_percent": {"O": 88, "As": 11}}, {"branches": 2, "range_cm-1": [955, 1004], "kinetic_energy_percent": {"O": 83, "As": 16}}], "zero_point_energy_meV_per_atom": 77.9, "vibrational_free_energy_meV_per_atom": {"50 K": 78, "100 K": 77, "200 K": 69, "298 K": 55, "600 K": -23, "1000 K": -180}, "vibrational_entropy_J_per_K_mol_atoms": {"50 K": 0.9, "100 K": 3.8, "200 K": 10.9, "298 K": 17.2, "600 K": 31.5, "1000 K": 43.4}, "isochoric_heat_capacity_J_per_K_mol_atoms": {"50 K": 2.2, "100 K": 6.8, "200 K": 13.8, "298 K": 17.7, "600 K": 22.4, "1000 K": 24.0}, "isochoric_specific_heat_at_298_K_J_per_g_K": 0.505, "mean_on_site_force_constant_N_per_m": {"Mg": 146, "Sn": 413, "As": 793, "O": 283}, "rms_displacement_along_one_axis_at_298_K_Å": {"Mg": 0.088, "Sn": 0.066, "As": 0.066, "O": 0.085}, "rms_displacement_along_one_axis_at_0_K_Å": {"Mg": 0.054, "Sn": 0.032, "As": 0.034, "O": 0.056}, "rms_displacement_by_axis_at_298_K_Å": {"Mg": {"a": 0.083, "b": 0.101, "c": 0.079}, "Sn": {"a": 0.069, "b": 0.067, "c": 0.062}, "As": {"a": 0.067, "b": 0.061, "c": 0.071}, "O": {"a": 0.086, "b": 0.087, "c": 0.083}}}, "ground_state": {"method": "r²SCAN", "program": "dft", "energy_above_hull_meV_per_atom": 31, "magnetic_order": "none"}, "notes_on_the_results": {"notes": ["The zone's boundary is listed only where a wave doubles the cell. The softest mode there has 46% of its kinetic energy on Sn, 31% on As and 24% on O, and moves the atoms mostly along b. Sn moves furthest."]}, "run_times": {"this_property": ["r²SCAN single point, 27 runs (12 atoms, 128 k-points): 13 to 24 s each on 4 vCPUs (AMD EPYC), summing to 8.8 min.", "r²SCAN single point, 74 runs (24 atoms, 64 k-points): 9 to 21 s each on 16 vCPUs, summing to 17 min.", "r²SCAN DFPT permittivity and Born charges with their ground state (12 atoms, 100 k-points, further k-points of its own for the field's response): 24 s on 16 vCPUs (AMD EPYC).", "phonopy, phonon spectrum and thermal properties from given force constants (12 atoms): 4 s on 4 vCPUs (AMD EPYC).", "phonopy, phonon density of states from given force constants (12 atoms): 3 s on 4 vCPUs (AMD EPYC).", "phonopy, phonon dispersion from given force constants (12 atoms): 2 s on 4 vCPUs (AMD EPYC).", "Together these used 5.1 vCPU-hours."]}}